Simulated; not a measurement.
{"material": "amorphous Al₀.₈Nb₀.₂O₁.₇ on Si", "family": "amorphous insulators on silicon, germanium and other cubic channels", "design": {"channel": "Si", "host": "Al", "guest": "Nb", "share": 0.2, "nitrogen": 0}, "what": "one periodic stack of amorphous Al₀.₈Nb₀.₂O₁.₇ and Si(001), with two interfaces", "formula": "Al40Nb10O101Si88", "method": "A stack is periodic, with two abrupt interfaces on Si(001), and has no native oxide, interlayer, hydrogen or fixed charge. The insulator has just enough extra anions to take the electrons of the faces' cut bonds. The insulator was melted and quenched between the faces by the learned potential PET-MAD, with every mass set to 25 u, under restraints that keep the channel whole, its back bonds free of anions, the anions apart and the film unpolarised. Then r²SCAN relaxed it for up to about eight steps at one k-point, with the channel's inner planes held, and lined up the two sides by the potentials at their atoms. The insulator's edges are medians over 6 cells of the glass alone, which PET-MAD quenched and r²SCAN relaxed. They are from PBE0 with 1/ε∞ of exact exchange, in one snapshot of PET-MAD's zero-point and 300 K vibrations. The channel's edges are HSE06's at r²SCAN's lattice, with the valence edge raised as spin–orbit coupling raises r²SCAN's. The code is our DFT code, but for the channel's lattice and spin–orbit shift and the glass's ε∞, which are VASP's.", "check_against_measurements": {"summary": "This method failed its check, against internal photoemission from one group on 12 channels and photoemission from seven groups on silicon. Between channels, a change in the insulator's conduction edge over the channel's valence edge was 0.68 eV off (root mean square), where 0.5 was allowed and predicting no change gives 0.70. A change of insulator was 0.69 eV off for electrons, against 0.64, and 0.87 for holes, against 0.92. Without silica, both were about twice as far off as predicting no change. Against internal photoemission, the conduction edges of insulators other than silica lay 0.5 eV too low on silicon, on average, and 0.5 eV too high on germanium. Barriers for holes were 0.7 eV too high on average, and Al₂O₃'s and HfO₂'s on silicon 0.9 to 2.3 eV too high. Nine of the alloy channels weren't compared, SiGe among them. The channel's gap, which the barrier for electrons subtracts, is unchecked, as are the density, the permittivity and the bonds.", "properties": {}}, "caveats": ["The potential feels no long-range field, and it sets where the ions near the interface end up, and so the interface's dipole. Melting eight pairs again in r²SCAN moved their mean barriers by up to 0.7 eV, and the standard errors leave that out.", "A stack has a gap if r²SCAN gives it over 0.3 eV at its one k-point. The others are averaged in, and the mean is unsound if they are the majority.", "By our own rule, a cell is partly crystallised if its cations' strongest Bragg peak is over half a perfect crystal's. Glassy ones have 0.15 to 0.4 of it, and some lie between.", "The hybrid's gaps of these glasses can miss those of real films by about 2 eV either way. Silica's is 9.9 eV against a measured 8.9 (Afanas'ev and Stesmans, 2000)."], "why_null": "On silicon, melts by this potential put the conduction edges of Al₂O₃, AlN and ZrO₂ 0.9 to 1.7 eV below those from internal photoemission, so such melts' barriers are left null where the cations are mostly Al or mostly Zr.", "against_photoemission": "This very pair wasn't compared. In the check's Al₂O₃ on Si, the insulator's conduction edge over the channel's valence edge is 1.37 eV below the median of 4 series of measurements (whose values span 0.6 eV), and the barrier for holes is 1.87 eV above the median of 6 series of measurements (whose values span 1.0 eV). This design may miss by another amount.", "this_stack": {"electron_barrier_ev": null, "hole_barrier_ev": null, "r2scan_gap_at_one_k_point_ev": 0.144}, "mean_of_all_stacks": {"electron_barrier_ev": null, "hole_barrier_ev": null, "percent_with_a_gap": 10.0}, "partly_crystallised": false, "strongest_bragg_peak_of_the_cations": 0.168, "mean_atom_of_the_channel_faces": {"bonds_to_insulator_anions": 2.0, "bonds_to_insulator_cations": 0.0, "bonds_along_the_face": 0.0, "share_with_under_four_bonds": 0.0}, "largest_force_left_ev_angstrom": 0.366, "quench_ps": 13.8, "structure_from_learned_potential": {"lattice_angstrom": [[10.88, 0.0, 0.0], [0.0, 10.88, 0.0], [0.0, 0.0, 32.438]], "sites_fractional": [["Si", 0.0157, 0.0244, 0.4147], ["Si", 0.2267, 0.2241, 0.425], ["Si", 0.9716, 0.4751, 0.4193], ["Si", 0.2756, 0.7659, 0.4193], ["Si", 0.4738, 0.9816, 0.4216], ["Si", 0.7614, 0.2709, 0.423], ["Si", 0.5156, 0.5268, 0.4158], ["Si", 0.7245, 0.7316, 0.4173], ["Si", 0.1227, 0.3696, 0.3804], ["Si", 0.3698, 0.125, 0.3798], ["Si", 0.126, 0.8726, 0.3784], ["Si", 0.3744, 0.6293, 0.3742], ["Si", 0.6227, 0.3747, 0.3784], ["Si", 0.869, 0.1331, 0.3774], ["Si", 0.6198, 0.8793, 0.3779], ["Si", 0.8713, 0.6228, 0.3776], ["Si", 0.0004, 0.251, 0.3354], ["Si", 0.2492, 1.0, 0.3359], ["Si", 0.9992, 0.7486, 0.3366], ["Si", 0.2466, 0.4967, 0.3367], ["Si", 0.4974, 0.2484, 0.3372], ["Si", 0.749, 0.0008, 0.3363], ["Si", 0.5016, 0.7533, 0.3341], ["Si", 0.7479, 0.498, 0.3353], ["Si", 0.125, 0.125, 0.2935], ["Si", 0.375, 0.375, 0.2935], ["Si", 0.125, 0.625, 0.2935], ["Si", 0.375, 0.875, 0.2935], ["Si", 0.625, 0.125, 0.2935], ["Si", 0.875, 0.375, 0.2935], ["Si", 0.625, 0.625, 0.2935], ["Si", 0.875, 0.875, 0.2935], ["Si", 0.0, 0.0, 0.2515], ["Si", 0.25, 0.25, 0.2515], ["Si", 0.0, 0.5, 0.2515], ["Si", 0.25, 0.75, 0.2515], ["Si", 0.5, 0.0, 0.2515], ["Si", 0.75, 0.25, 0.2515], ["Si", 0.5, 0.5, 0.2515], ["Si", 0.75, 0.75, 0.2515], ["Si", 0.125, 0.375, 0.2096], ["Si", 0.375, 0.125, 0.2096], ["Si", 0.125, 0.875, 0.2096], ["Si", 0.375, 0.625, 0.2096], ["Si", 0.625, 0.375, 0.2096], ["Si", 0.875, 0.125, 0.2096], ["Si", 0.625, 0.875, 0.2096], ["Si", 0.875, 0.625, 0.2096], ["Si", 0.0, 0.25, 0.1677], ["Si", 0.25, 0.0, 0.1677], ["Si", 0.0, 0.75, 0.1677], ["Si", 0.25, 0.5, 0.1677], ["Si", 0.5, 0.25, 0.1677], ["Si", 0.75, 0.0, 0.1677], ["Si", 0.5, 0.75, 0.1677], ["Si", 0.75, 0.5, 0.1677], ["Si", 0.125, 0.125, 0.1258], ["Si", 0.375, 0.375, 0.1258], ["Si", 0.125, 0.625, 0.1258], ["Si", 0.375, 0.875, 0.1258], ["Si", 0.625, 0.125, 0.1258], ["Si", 0.875, 0.375, 0.1258], ["Si", 0.625, 0.625, 0.1258], ["Si", 0.875, 0.875, 0.1258], ["Si", 0.997, 0.0002, 0.0834], ["Si", 0.2521, 0.2525, 0.0809], ["Si", 0.0007, 0.4991, 0.0821], ["Si", 0.2506, 0.752, 0.0842], ["Si", 0.4995, 0.0013, 0.0818], ["Si", 0.7534, 0.2495, 0.0846], ["Si", 0.4972, 0.4996, 0.0843], ["Si", 0.7533, 0.7535, 0.0836], ["Si", 0.127, 0.3799, 0.0374], ["Si", 0.3804, 0.1286, 0.0369], ["Si", 0.1242, 0.8748, 0.0423], ["Si", 0.377, 0.6294, 0.0425], ["Si", 0.6259, 0.3731, 0.0445], ["Si", 0.8754, 0.1286, 0.041], ["Si", 0.6358, 0.8826, 0.0408], ["Si", 0.8811, 0.6334, 0.0408], ["Si", 0.0176, 0.2297, 0.9976], ["Si", 0.2242, 0.0185, 0.0004], ["Si", 0.0261, 0.7372, 0.996], ["Si", 0.2358, 0.5318, 0.9978], ["Si", 0.5354, 0.2375, 0.9967], ["Si", 0.7386, 0.0269, 0.9955], ["Si", 0.524, 0.7384, 0.0033], ["Si", 0.7263, 0.5246, 0.0069], ["O", 0.2595, 0.2582, 0.6487], ["O", 0.5046, 0.3186, 0.9563], ["O", 0.0056, 0.7028, 0.6693], ["Al", 0.5514, 0.5856, 0.7172], ["Al", 0.5552, 0.2447, 0.7591], ["O", 0.4565, 0.4848, 0.4591], ["Al", 0.0918, 0.3282, 0.8278], ["Al", 0.9495, 0.5626, 0.6321], ["O", 0.5789, 0.7289, 0.69], ["Al", 0.6678, 0.8521, 0.7118], ["O", 0.0841, 0.1137, 0.6027], ["Al", 0.6247, 0.1131, 0.4962], ["O", 0.0518, 0.7593, 0.822], ["O", 0.7591, 0.877, 0.6055], ["Al", 0.959, 0.0277, 0.7108], ["Nb", 0.4364, 0.7523, 0.574], ["O", 0.9536, 0.9743, 0.4587], ["O", 0.6136, 0.5046, 0.674], ["Al", 0.6179, 0.3638, 0.646], ["O", 0.5752, 0.1586, 0.5474], ["O", 0.1695, 0.9129, 0.5287], ["O", 0.4688, 0.808, 0.9639], ["O", 0.5341, 0.2434, 0.702], ["Al", 0.7895, 0.0246, 0.8541], ["O", 0.1708, 0.3689, 0.7217], ["Nb", 0.4048, 0.626, 0.8663], ["O", 0.0215, 0.2601, 0.7834], ["O", 0.1222, 0.1237, 0.991], ["Al", 0.192, 0.2408, 0.602], ["Al", 0.961, 0.2014, 0.9028], ["Nb", 0.7083, 0.5913, 0.9207], ["O", 0.804, 0.9788, 0.954], ["O", 0.103, 0.5811, 0.6124], ["O", 0.7728, 0.4788, 0.9611], ["Al", 0.6766, 0.0269, 0.7772], ["Al", 0.3987, 0.2094, 0.6669], ["O", 0.076, 0.3386, 0.5787], ["O", 0.2314, 0.6921, 0.4593], ["Nb", 0.2676, 0.1345, 0.8919], ["O", 0.8153, 0.5397, 0.8799], ["O", 0.5191, 0.0842, 0.7666], ["O", 0.9827, 0.7929, 0.9524], ["Nb", 0.7696, 0.4618, 0.5552], ["O", 0.2003, 0.4661, 0.5222], ["Al", 0.4692, 0.2614, 0.5696], ["Al", 0.0534, 0.9879, 0.5037], ["O", 0.8265, 0.1112, 0.5861], ["O", 0.8793, 0.895, 0.8694], ["O", 0.5205, 0.0429, 0.4637], ["O", 0.2763, 0.5957, 0.8299], ["O", 0.4394, 0.6548, 0.5277], ["O", 0.8065, 0.6516, 0.6298], ["O", 0.9409, 0.8785, 0.5264], ["Nb", 0.3523, 0.0254, 0.7682], ["O", 0.8031, 0.7952, 0.6914], ["O", 0.9171, 0.1919, 0.7174], ["O", 0.7213, 0.9958, 0.5169], ["O", 0.3676, 0.9704, 0.8213], ["Al", 0.3853, 0.3844, 0.9296], ["Al", 0.3629, 0.8695, 0.9311], ["O", 0.8274, 0.1464, 0.8823], ["Al", 0.8267, 0.9024, 0.4904], ["Al", 0.4844, 0.033, 0.854], ["Al", 0.9058, 0.4532, 0.8489], ["O", 0.6521, 0.5959, 0.7603], ["O", 0.6335, 0.0111, 0.8368], ["O", 0.8324, 0.9962, 0.8], ["Al", 0.6503, 0.1306, 0.68], ["O", 0.1238, 0.1138, 0.4352], ["Al", 0.1328, 0.6231, 0.809], ["O", 0.1006, 0.1114, 0.89], ["O", 0.051, 0.4914, 0.8238], ["O", 0.6708, 0.4266, 0.5991], ["O", 0.5481, 0.582, 0.9032], ["O", 0.3046, 0.2376, 0.5618], ["Al", 0.8684, 0.3227, 0.6855], ["Al", 0.24, 0.9785, 0.6938], ["O", 0.2541, 0.161, 0.7672], ["O", 0.1313, 0.634, 0.9856], ["O", 0.2759, 0.2699, 0.4693], ["O", 0.9654, 0.2583, 0.9524], ["O", 0.6328, 0.1293, 0.9834], ["O", 0.2456, 0.628, 0.6741], ["Al", 0.0677, 0.804, 0.5497], ["O", 0.4916, 0.2801, 0.6246], ["Al", 0.8572, 0.2841, 0.7684], ["Al", 0.298, 0.3388, 0.5165], ["O", 0.4105, 0.5293, 0.7313], ["O", 0.0228, 0.826, 0.6024], ["Al", 0.1231, 0.2219, 0.7396], ["O", 0.4717, 0.3379, 0.7906], ["Al", 0.5083, 0.5204, 0.508], ["O", 0.7353, 0.2599, 0.6628], ["O", 0.8229, 0.4179, 0.8041], ["O", 0.9016, 0.6599, 0.7594], ["Al", 0.0893, 0.5095, 0.5638], ["Al", 0.3917, 0.3213, 0.8359], ["Al", 0.6311, 0.7225, 0.7963], ["O", 0.3034, 0.4946, 0.9554], ["O", 0.7124, 0.2016, 0.771], ["O", 0.9348, 0.4169, 0.6511], ["O", 0.1153, 0.0789, 0.709], ["O", 0.3722, 0.067, 0.6907], ["O", 0.7445, 0.7528, 0.9233], ["O", 0.0889, 0.6548, 0.5337], ["O", 0.8392, 0.3163, 0.5374], ["O", 0.5226, 0.9044, 0.5687], ["O", 0.3744, 0.8725, 0.4326], ["Al", 0.6518, 0.6452, 0.6458], ["Al", 0.8651, 0.8598, 0.9245], ["O", 0.1556, 0.6233, 0.7554], ["O", 0.1836, 0.8925, 0.6536], ["Nb", 0.9044, 0.8259, 0.8066], ["O", 0.4016, 0.9965, 0.8991], ["O", 0.2337, 0.2711, 0.843], ["O", 0.9617, 0.8904, 0.7449], ["O", 0.9186, 0.5307, 0.5713], ["O", 0.4523, 0.3859, 0.5334], ["O", 0.6363, 0.8562, 0.7653], ["Al", 0.8045, 0.53, 0.7643], ["O", 0.7061, 0.2152, 0.465], ["O", 0.4348, 0.1844, 0.8604], ["O", 0.6219, 0.6267, 0.9873], ["O", 0.3965, 0.4331, 0.8763], ["O", 0.0164, 0.1374, 0.5189], ["Al", 0.1623, 0.7205, 0.637], ["O", 0.2815, 0.8976, 0.7392], ["O", 0.6213, 0.6278, 0.4285], ["O", 0.8675, 0.3737, 0.4336], ["O", 0.6079, 0.0601, 0.6335], ["O", 0.5085, 0.7025, 0.8284], ["O", 0.2848, 0.2512, 0.9291], ["O", 0.8288, 0.407, 0.7298], ["O", 0.0303, 0.5305, 0.4604], ["O", 0.6693, 0.5311, 0.5161], ["O", 0.3332, 0.7463, 0.8971], ["Al", 0.0649, 0.9697, 0.6264], ["Al", 0.1495, 0.5909, 0.4884], ["Nb", 0.9511, 0.2044, 0.5645], ["O", 0.2515, 0.962, 0.9546], ["Nb", 0.2431, 0.5287, 0.7189], ["O", 0.5451, 0.6681, 0.607], ["O", 0.7711, 0.7891, 0.4601], ["O", 0.774, 0.7271, 0.8209], ["O", 0.6969, 0.0151, 0.7143], ["Al", 0.8752, 0.8109, 0.6392], ["O", 0.2826, 0.7487, 0.5973], ["Al", 0.9407, 0.7494, 0.7169], ["O", 0.9851, 0.3258, 0.8686], ["O", 0.9378, 0.9661, 0.6605], ["Nb", 0.6686, 0.001, 0.5829]]}, "structure_after_r2scan": {"lattice_angstrom": [[10.88, 0.0, 0.0], [0.0, 10.88, 0.0], [0.0, 0.0, 32.438]], "sites_fractional": [["Si", 0.0137, 0.0224, 0.413], ["Si", 0.2242, 0.2193, 0.4242], ["Si", 0.9682, 0.4715, 0.4198], ["Si", 0.2722, 0.7639, 0.4182], ["Si", 0.4703, 0.9768, 0.4212], ["Si", 0.7593, 0.2687, 0.4217], ["Si", 0.5124, 0.5252, 0.4148], ["Si", 0.7213, 0.7279, 0.4174], ["Si", 0.1205, 0.3677, 0.3812], ["Si", 0.3686, 0.1224, 0.3799], ["Si", 0.1232, 0.8704, 0.3778], ["Si", 0.3719, 0.6282, 0.3737], ["Si", 0.6201, 0.3732, 0.3783], ["Si", 0.8673, 0.1321, 0.3768], ["Si", 0.6185, 0.8768, 0.3784], ["Si", 0.8698, 0.6206, 0.3784], ["Si", 0.9997, 0.2504, 0.3351], ["Si", 0.2478, 0.9984, 0.3356], ["Si", 0.9967, 0.7459, 0.3362], ["Si", 0.2447, 0.4947, 0.3365], ["Si", 0.4959, 0.2467, 0.3368], ["Si", 0.7471, 0.9986, 0.3361], ["Si", 0.5005, 0.752, 0.3339], ["Si", 0.7468, 0.4968, 0.3353], ["Si", 0.125, 0.125, 0.2935], ["Si", 0.375, 0.375, 0.2935], ["Si", 0.125, 0.625, 0.2935], ["Si", 0.375, 0.875, 0.2935], ["Si", 0.625, 0.125, 0.2935], ["Si", 0.875, 0.375, 0.2935], ["Si", 0.625, 0.625, 0.2935], ["Si", 0.875, 0.875, 0.2935], ["Si", 0.0, 0.0, 0.2515], ["Si", 0.25, 0.25, 0.2515], ["Si", 0.0, 0.5, 0.2515], ["Si", 0.25, 0.75, 0.2515], ["Si", 0.5, 0.0, 0.2515], ["Si", 0.75, 0.25, 0.2515], ["Si", 0.5, 0.5, 0.2515], ["Si", 0.75, 0.75, 0.2515], ["Si", 0.125, 0.375, 0.2096], ["Si", 0.375, 0.125, 0.2096], ["Si", 0.125, 0.875, 0.2096], ["Si", 0.375, 0.625, 0.2096], ["Si", 0.625, 0.375, 0.2096], ["Si", 0.875, 0.125, 0.2096], ["Si", 0.625, 0.875, 0.2096], ["Si", 0.875, 0.625, 0.2096], ["Si", 0.0, 0.25, 0.1677], ["Si", 0.25, 0.0, 0.1677], ["Si", 0.0, 0.75, 0.1677], ["Si", 0.25, 0.5, 0.1677], ["Si", 0.5, 0.25, 0.1677], ["Si", 0.75, 0.0, 0.1677], ["Si", 0.5, 0.75, 0.1677], ["Si", 0.75, 0.5, 0.1677], ["Si", 0.125, 0.125, 0.1258], ["Si", 0.375, 0.375, 0.1258], ["Si", 0.125, 0.625, 0.1258], ["Si", 0.375, 0.875, 0.1258], ["Si", 0.625, 0.125, 0.1258], ["Si", 0.875, 0.375, 0.1258], ["Si", 0.625, 0.625, 0.1258], ["Si", 0.875, 0.875, 0.1258], ["Si", 0.999, 0.9982, 0.0829], ["Si", 0.2521, 0.2519, 0.0812], ["Si", 0.0034, 0.4967, 0.0829], ["Si", 0.2506, 0.7506, 0.0841], ["Si", 0.5, 0.0011, 0.0829], ["Si", 0.7574, 0.2447, 0.0848], ["Si", 0.4982, 0.4971, 0.0851], ["Si", 0.7553, 0.7518, 0.085], ["Si", 0.1264, 0.3769, 0.0372], ["Si", 0.3834, 0.1301, 0.0377], ["Si", 0.1235, 0.8708, 0.0407], ["Si", 0.3741, 0.6224, 0.0435], ["Si", 0.6285, 0.3696, 0.0465], ["Si", 0.8768, 0.1225, 0.0394], ["Si", 0.6364, 0.8802, 0.0436], ["Si", 0.8848, 0.6326, 0.0429], ["Si", 0.0199, 0.2262, 0.9972], ["Si", 0.2282, 0.0196, 0.0026], ["Si", 0.0217, 0.7315, 0.9954], ["Si", 0.2335, 0.5284, 0.9977], ["Si", 0.5408, 0.2375, 0.9979], ["Si", 0.7343, 0.018, 0.9963], ["Si", 0.5261, 0.7317, 0.009], ["Si", 0.7325, 0.5211, 0.011], ["O", 0.2598, 0.2864, 0.6468], ["O", 0.5186, 0.3219, 0.9576], ["O", 0.997, 0.7017, 0.6673], ["Al", 0.5499, 0.5714, 0.7141], ["Al", 0.5432, 0.2302, 0.7584], ["O", 0.4502, 0.4816, 0.4578], ["Al", 0.0676, 0.3448, 0.824], ["Al", 0.9435, 0.556, 0.6299], ["O", 0.5714, 0.7187, 0.6896], ["Al", 0.6568, 0.8423, 0.712], ["O", 0.088, 0.1128, 0.604], ["Al", 0.6221, 0.1088, 0.4944], ["O", 0.0453, 0.7652, 0.8184], ["O", 0.7603, 0.8733, 0.6016], ["Al", 0.9573, 0.0235, 0.7089], ["Nb", 0.4335, 0.748, 0.5734], ["O", 0.9503, 0.9715, 0.457], ["O", 0.6154, 0.4987, 0.6697], ["Al", 0.6238, 0.3611, 0.6403], ["O", 0.5737, 0.154, 0.5462], ["O", 0.1707, 0.9067, 0.5267], ["O", 0.4739, 0.8036, 0.9697], ["O", 0.5215, 0.2319, 0.7026], ["Al", 0.7843, 0.0155, 0.8543], ["O", 0.1755, 0.3497, 0.7252], ["Nb", 0.3954, 0.6114, 0.8693], ["O", 0.0041, 0.2541, 0.7821], ["O", 0.1285, 0.1227, 0.9877], ["Al", 0.1909, 0.2446, 0.6018], ["Al", 0.9661, 0.2014, 0.9021], ["Nb", 0.684, 0.5714, 0.926], ["O", 0.7856, 0.96, 0.9538], ["O", 0.0974, 0.5771, 0.6115], ["O", 0.7769, 0.4773, 0.9644], ["Al", 0.666, 0.0169, 0.7771], ["Al", 0.3925, 0.2179, 0.6639], ["O", 0.0725, 0.3367, 0.5781], ["O", 0.2257, 0.6888, 0.458], ["Nb", 0.2747, 0.1133, 0.9086], ["O", 0.7635, 0.5042, 0.8809], ["O", 0.5029, 0.0692, 0.7676], ["O", 0.9683, 0.7802, 0.9519], ["Nb", 0.7737, 0.4529, 0.5485], ["O", 0.1994, 0.4627, 0.5219], ["Al", 0.468, 0.2582, 0.5678], ["Al", 0.0575, 0.9828, 0.5001], ["O", 0.8282, 0.1092, 0.5847], ["O", 0.8611, 0.8773, 0.8685], ["O", 0.5162, 0.0358, 0.4639], ["O", 0.2528, 0.6041, 0.8395], ["O", 0.4362, 0.649, 0.5277], ["O", 0.8046, 0.6481, 0.6272], ["O", 0.9417, 0.8765, 0.5245], ["Nb", 0.3449, 0.9981, 0.7754], ["O", 0.791, 0.7932, 0.6879], ["O", 0.8984, 0.1775, 0.7156], ["O", 0.7207, 0.993, 0.5161], ["O", 0.3785, 0.9261, 0.825], ["Al", 0.406, 0.3991, 0.9302], ["Al", 0.3819, 0.8642, 0.934], ["O", 0.8394, 0.1306, 0.8823], ["Al", 0.8268, 0.9, 0.4888], ["Al", 0.4764, 0.024, 0.8553], ["Al", 0.8737, 0.4449, 0.8497], ["O", 0.6474, 0.5826, 0.7579], ["O", 0.6266, 0.0173, 0.8369], ["O", 0.8216, 0.9837, 0.7998], ["Al", 0.6368, 0.1234, 0.679], ["O", 0.1223, 0.1075, 0.436], ["Al", 0.118, 0.6197, 0.8119], ["O", 0.1138, 0.1212, 0.8923], ["O", 0.0118, 0.5051, 0.8242], ["O", 0.6799, 0.414, 0.5932], ["O", 0.5136, 0.5516, 0.9171], ["O", 0.3033, 0.2355, 0.5615], ["Al", 0.8617, 0.3122, 0.6843], ["Al", 0.2409, 0.9793, 0.6921], ["O", 0.2383, 0.1262, 0.7761], ["O", 0.1291, 0.6309, 0.9848], ["O", 0.2734, 0.2646, 0.4688], ["O", 0.9673, 0.2566, 0.952], ["O", 0.6317, 0.124, 0.9846], ["O", 0.2278, 0.6156, 0.677], ["Al", 0.0663, 0.8015, 0.5477], ["O", 0.4931, 0.2798, 0.6225], ["Al", 0.8431, 0.2722, 0.7662], ["Al", 0.2963, 0.335, 0.5153], ["O", 0.4106, 0.5109, 0.7279], ["O", 0.0219, 0.8238, 0.6005], ["Al", 0.1267, 0.209, 0.7464], ["O", 0.4685, 0.3176, 0.7929], ["Al", 0.505, 0.5167, 0.506], ["O", 0.7251, 0.2536, 0.6627], ["O", 0.8055, 0.4049, 0.8025], ["O", 0.8947, 0.6543, 0.7557], ["Al", 0.0876, 0.5068, 0.5624], ["Al", 0.3686, 0.3116, 0.8339], ["Al", 0.6261, 0.701, 0.7966], ["O", 0.2991, 0.4898, 0.9552], ["O", 0.7004, 0.1874, 0.7696], ["O", 0.9255, 0.4122, 0.6508], ["O", 0.1135, 0.0759, 0.7109], ["O", 0.3613, 0.0684, 0.6771], ["O", 0.7281, 0.7306, 0.9204], ["O", 0.0882, 0.6515, 0.5331], ["O", 0.8462, 0.3074, 0.5323], ["O", 0.5197, 0.8997, 0.568], ["O", 0.3703, 0.8692, 0.4332], ["Al", 0.6519, 0.6452, 0.6446], ["Al", 0.8465, 0.8417, 0.9241], ["O", 0.1651, 0.6002, 0.7607], ["O", 0.1767, 0.8849, 0.6549], ["Nb", 0.891, 0.814, 0.8045], ["O", 0.432, 0.9894, 0.9048], ["O", 0.2177, 0.3284, 0.8233], ["O", 0.9511, 0.8866, 0.7425], ["O", 0.9158, 0.5254, 0.5691], ["O", 0.4508, 0.3827, 0.5322], ["O", 0.6337, 0.8401, 0.7669], ["Al", 0.8013, 0.5207, 0.7632], ["O", 0.7026, 0.2111, 0.4636], ["O", 0.3806, 0.1593, 0.8579], ["O", 0.6257, 0.6222, 0.9919], ["O", 0.3939, 0.42, 0.8746], ["O", 0.0254, 0.1296, 0.5191], ["Al", 0.1579, 0.7135, 0.6379], ["O", 0.2935, 0.8918, 0.7352], ["O", 0.6167, 0.6257, 0.4294], ["O", 0.8631, 0.3714, 0.4346], ["O", 0.6103, 0.0557, 0.6308], ["O", 0.5107, 0.6667, 0.8311], ["O", 0.304, 0.2551, 0.9317], ["O", 0.8243, 0.3975, 0.7286], ["O", 0.0234, 0.524, 0.4622], ["O", 0.6665, 0.5265, 0.5129], ["O", 0.3487, 0.7447, 0.9], ["Al", 0.0654, 0.9653, 0.6251], ["Al", 0.1469, 0.5866, 0.4873], ["Nb", 0.9539, 0.1989, 0.5629], ["O", 0.2672, 0.9713, 0.9539], ["Nb", 0.2408, 0.5109, 0.7203], ["O", 0.5443, 0.6671, 0.6062], ["O", 0.768, 0.7838, 0.4607], ["O", 0.7719, 0.6997, 0.8195], ["O", 0.6728, 0.0047, 0.7143], ["Al", 0.8731, 0.8083, 0.6362], ["O", 0.284, 0.7416, 0.5999], ["Al", 0.9281, 0.7485, 0.7138], ["O", 0.9716, 0.3265, 0.8672], ["O", 0.9368, 0.9612, 0.6588], ["Nb", 0.6669, 0.9967, 0.58]]}, "definitions": "The barrier for holes is the channel's valence edge less the insulator's, and that for electrons is the insulator's conduction edge less the channel's. By our own rule, the glass's valence edge passes over one filled level for every 20 anions, which in oxides usually puts it 0.2 to 0.7 eV under the highest, and with nitrogen can put it further. Its conduction edge passes over up to as many empty levels that are spread over fewer than ten atoms.", "run_times": ["r²SCAN and HSE06 on the channel's crystal in our DFT code (8 atoms): 26 s on 16 vCPUs (Intel Xeon).", "melt, quench and vibrations of the glass with PET-MAD, 6 runs (119 atoms): 934 to 1,156 s each on 4 vCPUs (Intel Xeon).", "r²SCAN relaxation of the glass in our DFT code, 6 runs (119 atoms): 106 to 622 s each on 16 vCPUs (AMD EPYC, Intel Xeon).", "levels of the glass in our DFT code, once with HSE06 and twice with dielectric-dependent PBE0, 6 runs (119 atoms): 239 to 442 s each on 16 vCPUs (AMD EPYC, Intel Xeon).", "melt and quench of the insulator on the channel with PET-MAD, 10 runs (239 atoms): 558 to 2,643 s each on 16 vCPUs (AMD EPYC, Intel Xeon).", "r²SCAN relaxation of the stack in our DFT code, 10 runs (239 atoms): 148 to 268 s each on 16 vCPUs (Intel Xeon)."]}